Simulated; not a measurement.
{"formula": "Tl3BS4", "space_group": "C2", "property": "relaxed structure and formation energy", "method": {"name": "r²SCAN+rVV10", "program": "our DFT code"}, "notes": ["A learned potential took the relaxation's first steps, and DFT finished it. No distortion of lower symmetry was looked for, except any that an order of spins or orbitals brings, so the crystal may be unstable against one.", "The values with spin–orbit coupling rest on a further run, with no atom moved. All the others leave it out. In our tests on six compounds, our DFT code and VASP differed by 0.01 eV per atom on average in the coupling's effect on the formation energy.", "The hull is built from a list of measured and predicted phases of these elements, in the same method. Most of those were relaxed by a learned potential and then loosely by DFT, which in a few left the potential's cell as it was.", "Without spin–orbit coupling, which lowers free atoms of Tl, Pb, Bi and Po, the cohesive energy is too high.", "A label such as Tl1 counts that element's sites, in the structure's order.", "Our list of phases has no other structure of this formula, so none was compared.", "The gap in r²SCAN+rVV10 is typically 20 to 30% too narrow, by our tests.", "With spin–orbit coupling a gap in r²SCAN+rVV10 is usually too narrow, so it needn't be nearer the real one than the gap without."], "values": {"formation_energy_eV_per_atom": -0.384, "energy_above_hull_meV_per_atom": 66, "cohesive_energy_eV_per_atom": 3.59, "band_gap_eV": 1.63, "gap_is_direct": false, "least_direct_gap_eV": 1.85, "density_g_per_cm3": 6.3, "volume_Å3_per_atom": 24.78, "magnetic_order": "none", "formation_energy_with_spin_orbit_eV_per_atom": -0.339, "band_gap_with_spin_orbit_eV": 1.41, "least_direct_gap_with_spin_orbit_eV": 1.61, "dimensions_of_bonding": 3, "is_polar": true, "nearest_neighbours_Å": {"B–S": 1.9, "Tl–S": 2.89}, "neighbours": {"Tl1": "2 S at 2.89 Å (110° apart) and 4 Tl at 3.47 Å", "Tl2": "5 S at 2.93 to 3.51 Å and 2 Tl at 3.47 Å [1 more S at 4.02 Å]", "B": "4 S (2 at 1.90 and 2 at 1.98 Å)", "S1": "1 B at 1.98 Å, 1 S at 2.05 Å (B–S–S 112°) and 2 Tl at 3.08 and 3.37 Å", "S2": "1 B at 1.90 Å and 5 Tl (3 at 2.89 to 2.97 and 2 at 3.49 to 3.51 Å)"}, "shortest_distances_of_other_pairs_Å": {"Tl–B": 3.5}, "lowest_mixture_of_other_formulas": [{"formula": "Tl3BS3", "space_group": "P2_1/m", "share_of_atoms": 0.5, "formation_energy_eV_per_atom": -0.51, "structure_is_from": "the Materials Project"}, {"formula": "Tl3B3S10", "space_group": "P-1", "share_of_atoms": 0.286, "formation_energy_eV_per_atom": -0.435, "structure_is_from": "the Materials Project"}, {"formula": "TlS", "space_group": "I4/mcm", "share_of_atoms": 0.214, "formation_energy_eV_per_atom": -0.329, "structure_is_from": "the Materials Project"}], "energy_above_that_mixture_meV_per_atom": 66}, "structure": {"cell": {"a": 11.073, "b": 8.473, "c": 4.476, "beta": 109.26}, "sites": [["Tl", "2a", 0, 0, 0], ["Tl", "4c", 0.1859, 0.2131, 0.6527], ["B", "2b", 0, 0.6821, 0.5], ["S", "4c", 0.0594, 0.5371, 0.2301], ["S", "4c", 0.1461, 0.8054, 0.7153]], "relaxed_in": "r²SCAN+rVV10", "before_relaxation": {"source": "a calculated one from the Alexandria database", "space_group": "C2", "cell": {"a": 11.653, "b": 9.091, "c": 4.492, "beta": 110.01}, "sites": [["Tl", "2a", 0, 0, 0], ["Tl", "4c", 0.2031, 0.2103, 0.6525], ["B", "2b", 0, 0.6942, 0.5], ["S", "4c", 0.055, 0.5553, 0.2342], ["S", "4c", 0.1391, 0.8112, 0.7204]]}}, "notes_on_the_results": {"notes": ["Through its 2 S, Tl1 shares corners with 6 Tl (Tl–S–Tl 65 to 160°) and 2 B. Through its 5 S, Tl2 shares edges with 2 Tl and 1 B, and corners with 7 Tl (Tl–S–Tl 65 to 160°) and 3 B. Through its 4 S, B shares edges with 2 Tl, and corners with 8 Tl.", "The crystal's strongest bonds, judged by their lengths, formed chains before its relaxation, and now form a three-dimensional network. A bond that joins them, Tl–S, has shortened from 3.76 to 3.37 Å.", "The formation energy is relative to hcp Tl, α-rhombohedral B and orthorhombic S₈.", "No moments survive from a start with parallel spins.", "The band gap is indirect, from a point near k = (0.1, 0, 0.19) to the zone-boundary point k = (0.5, 0.5, −0.5). The least direct gap lies at a point near k = (0.08, 0.29, −0.11). Here k is in the reciprocal axes of the conventional cell."], "on_the_method": {"known_error": "On compounds with a large volume per atom in our tests, it missed measured formation enthalpies by 0.06 eV per atom and volumes by 1.7% on average. Its competing phases and elements may have used any of our builds. Put on one zero, their energies agreed within 0.13 meV per atom in nine of ten, but about one magnetic run in fifty ended in another state."}}, "run_times": {"relaxation_and_ground_state": ["The learned potential PET-MAD, first guess at the structure, which DFT may not use (8 atoms): 12 s on 4 vCPUs (AMD EPYC).", "Our DFT code, r²SCAN+rVV10 single point, 2 runs (8 atoms): 7 s (36 k-points) and 23 s (45 k-points, spin-polarised) on 4 vCPUs (Intel Xeon).", "Our DFT code, r²SCAN+rVV10 relaxation (8 atoms, 45 k-points, 10 steps): 34 s on 4 vCPUs (Intel Xeon).", "Our DFT code, r²SCAN+rVV10 relaxation (8 atoms, 200 k-points, 6 steps): 15 s on 16 vCPUs (Intel Xeon).", "Our DFT code, r²SCAN+rVV10 single point with band energies, 2 runs (8 atoms, 45 k-points): 6 s (bands at 106 k-points) and 19 s (bands at 110 k-points) on 16 vCPUs (Intel Xeon).", "Our DFT code, r²SCAN+rVV10 single point with band energies (8 atoms, 45 k-points, bands at 34 k-points): 15 s on 4 vCPUs (Intel Xeon).", "Our DFT code, r²SCAN+rVV10+SOC single point with band energies, 2 runs (8 atoms, 36 k-points): 9 s (bands at 11 k-points) and 9 s (with a search for the band edges over many further k-points) on 16 vCPUs (Intel Xeon).", "Together these used 22 vCPU-minutes."]}}